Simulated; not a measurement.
{"formula": "C4H11NO2", "space_group": "P2_1/c", "property": "effective masses", "method": {"name": "r²SCAN+rVV10 without spin–orbit coupling or phonons, as the bare bands' conductivity masses, averaged over each edge's carriers at 300 K", "program": "The DFT code and BoltzTraP2 26.3.1", "known_error": "We have no test on crystals of molecules, whose masses depend strongly on the functional, and whose real carriers often hop as small polarons."}, "notes": ["A carrier's mass is the harmonic mean over directions.", "The distance to the next band is the least at one k-point, among the states within 0.1 eV of the edge.", "The remaining notes are on the crystal's structure and ground state.", "In a crystal of molecules, the gap in r²SCAN+rVV10 was typically 35 to 45% narrower than by G₀W₀ in our tests."], "structure": {"cell": {"a": 5.919, "b": 10.5, "c": 10.301, "beta": 123.67}, "sites": [["C", "4e", 0.0326, 0.1416, 0.3712], ["C", "4e", 0.0848, 0.1495, 0.2418], ["C", "4e", 0.1692, 0.6076, 0.4119], ["C", "4e", 0.3296, 0.0683, 0.2811], ["H", "4e", -0.0145, 0.0428, 0.3833], ["H", "4e", -0.0024, 0.1597, 0.7065], ["H", "4e", 0.1448, 0.7009, 0.1627], ["H", "4e", 0.1415, 0.6186, 0.5078], ["H", "4e", 0.2142, 0.5077, 0.4066], ["H", "4e", 0.2117, 0.2013, 0.5918], ["H", "4e", 0.317, 0.191, 0.8295], ["H", "4e", 0.3431, 0.6649, 0.4362], ["H", "4e", 0.3615, 0.079, 0.1861], ["H", "4e", 0.4602, 0.6017, 0.875], ["H", "4e", 0.511, 0.1046, 0.3886], ["O", "4e", 0.263, 0.1871, 0.5127], ["O", "4e", 0.2838, 0.5606, 0.7997], ["N", "4e", 0.1508, 0.2187, 0.725]], "relaxed_in": "r²SCAN+rVV10", "starting_structure": "a measured one from the Crystallography Open Database"}, "values": {"electron_mass_mₑ": 1.2, "electron_masses_by_direction_mₑ": {"at 11° from [10−1]": 0.88, "along b": 1.4, "at 24° from [101]": 1.5}, "electron_density_of_states_mass_mₑ": 1.2, "effective_density_of_conduction_states_at_300_K_per_cm3": 3.2e+19, "conduction_bottom_at": "Γ", "distance_to_the_next_conduction_band_eV": 0.37, "hole_mass_mₑ": 1.9, "hole_masses_by_direction_mₑ": {"at 16° from c": 1.2, "along b": 2.5, "at 16° from the normal to the bc plane": 2.6}, "hole_density_of_states_mass_mₑ": 1.8, "effective_density_of_valence_states_at_300_K_per_cm3": 6.2e+19, "valence_top_at": "Γ", "distance_to_the_next_valence_band_eV": 0.07}, "ground_state": {"method": "r²SCAN+rVV10", "program": "dft", "energy_above_hull_meV_per_atom": 115, "magnetic_order": "none"}, "notes_on_the_results": {"notes": ["The remaining notes are on the crystal's structure and ground state.", "Its volume ends 7% smaller than in the measured structure from which it began. The calculation leaves out thermal and zero-point expansion."]}, "run_times": {"this_property": ["r²SCAN+rVV10 single point with band energies, 6 runs (72 atoms, 24 k-points): from 14 s (bands at 38 k-points) to 40 s (bands at 320 k-points) on 16 vCPUs (AMD EPYC), summing to 3.0 min.", "BoltzTraP2, band interpolation and Boltzmann transport (72 atoms, 6 bands, 562 irreducible k-points): 18 s on 4 vCPUs (AMD EPYC).", "Together these used 48 vCPU-minutes."]}}